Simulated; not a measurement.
{"formula": "Co2Te3", "space_group": "R-3c", "property": "magnetocrystalline anisotropy and orbital moments", "method": {"name": "r²SCAN with spin–orbit coupling, in the projected form, by second variation, summed by tetrahedra, without the spins' canting", "program": "dft", "known_error": "On 20 ferromagnetic metals in our tests, given their measured structures and orders, it had the measured easy direction for 16 and the anisotropy constant within a factor of two for 10, but another order can reverse its sign. r²SCAN has no unique form for spins that can tilt. On 60 random magnets with small cells, in the DFT code but with smearing, older PAW data and coarser k-meshes, the spin–orbit part in its multicollinear form, which we trust less, differed from the projected form's by a median of 21%, and had the other sign for 6."}, "notes": ["These values belong to the calculated collinear order, which may well not be the real one, and another order would have others.", "The anisotropy field is 2K/M, the magnetic hardness is √(K/μ₀M²), and the bound on the energy product is for a coercivity as large as that field.", "The anisotropy is for 0 K, and includes the dipolar energy. We haven't tested the orbital moments against measurements.", "The remaining notes are on the crystal's structure and ground state.", "r²SCAN can give a metal moments that are too large, or that the real one lacks, and can choose the wrong order.", "r²SCAN puts the magnetic metals Cr, Fe and Co too low in energy beside many of their compounds, so this crystal's energy above the hull may be too high."], "caution": "The crystal's structure or ground state is in some doubt; see the notes after the results.", "values": {"anisotropy_constant_MJ_per_m3": 0.85, "anisotropy_energy_meV_per_magnetic_atom": 0.28, "easy_axis": "c", "direction_is_clear_of_the_k_point_error": true, "anisotropy_field_T": 9.8, "magnetic_hardness_parameter": 4.73, "bound_on_the_energy_product_kJ_per_m3": 9, "spin_magnetisation_T": 0.22, "orbital_moments_μB": {"spins along c": {"Co": 0.059, "Te": 0.021}, "spins along a": {"Co": 0.075, "Te": 0.014}}}, "structure": {"cell": {"a": 6.751, "c": 15.927}, "sites": [["Co", "12c", 0, 0, 0.162], ["Te", "18e", 0.3247, 0, 0.25]], "relaxed_in": "r²SCAN", "starting_structure": "a calculated one from the Alexandria database"}, "ground_state": {"method": "r²SCAN", "program": "dft", "energy_above_hull_meV_per_atom": 73, "magnetic_order": "ferromagnetic", "kind_of_order_is_decided_in_this_method": false}, "notes_on_the_results": {"notes": ["Spin–orbit coupling is added to the collinear state by second variation. In r²SCAN the spin moments within atomic spheres are Co 1.16, Te −0.06 μB.", "The easy axis is c. Spins at right angles to it, along a, cost 0.277 meV per magnetic atom more, so K = 0.85 MJ/m³, to within about 0.05 from the k-points and how they are summed.", "In meV per magnetic atom, the energy along a less that along c is made of +0.307 from spin–orbit coupling in second variation with smearing, −0.032 from removing the smearing and +0.003 from the dipolar fields between the atoms (without a sample's shape). Half the change in each element's spin–orbit energy is Co −0.017, Te +0.468. That splits what two elements cause together equally between them, and would add up to the first part if second order were exact. Here the shares add up to +0.451, which is far from it, so they are at best a rough guide to which element causes the anisotropy.", "Orbital moments are means over a site's atoms, projected on orthogonalised (Löwdin) atomic orbitals, in second variation, and positive where parallel to the atom's spin.", "The dipolar part is summed over the spin density of the run without spin–orbit coupling. It leaves out each atom's field on itself, taking an atom to be all the points that lie nearest to it.", "In its projected form, r²SCAN sees the spin density only along the direction that is being tested, so a tilt of the spins away from that direction has no exchange field. Symmetry lets the spins cant when they lie along some of these directions. The projected form leaves out the energy of that canting, which can exceed the whole anisotropy, and reverse its sign.", "The finest k-mesh has 5,832 points. The directions' energies are summed on it by tetrahedra, which have no smearing but converge more slowly with the k-mesh. The density, the spin and orbital moments and the elements' shares have a Gaussian smearing of 0.1 eV. The PAW data and the cutoff, of 561 eV, are the defaults of the DFT code.", "The remaining notes are on the crystal's structure and ground state.", "The magnetic order is undecided, since the lowest states are too close to rank with confidence."]}, "run_times": {"this_property": ["r²SCAN single point (10 atoms, 6×6×6 k-mesh, spin-polarised): 30 s on 4 vCPUs (Intel Xeon).", "NumPy and SciPy, dipolar sum over the spin density: 8 s on 4 vCPUs (Intel Xeon).", "r²SCAN single point with force-theorem magnetic anisotropy, continued from the converged state, 2 runs (10 atoms, 6×6×6 k-mesh, spin-polarised): 4.1 min (12×12×12 k-mesh for the non-self-consistent bands) and 5.8 min (18×18×18 k-mesh for the non-self-consistent bands) on 4 vCPUs (Intel Xeon).", "Together these used 42 vCPU-minutes."]}}